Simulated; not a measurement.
{"formula": "MgSn(CO3)2", "space_group": "R-3", "property": "refractive index and optical absorption", "method": {"name": "r²SCAN by independent particles, moved to HSE06's gap, without excitons, local fields, phonons or spin–orbit coupling", "program": "dft", "known_error": "In our tests on 54 crystals with direct gaps over 1.2 eV, it missed the refractive index measured below the gap by 3% on average, while Abbe numbers were about a quarter too high, and absorption near the edge was often only half the measured."}, "notes": ["Local fields, which are strong in a molecule or a molecular ion, would lower the index most along its bonds, and can halve the birefringence, though they hardly changed a carbonate's.", "Coordinates of k are in the reciprocal axes of the conventional cell.", "The remaining notes are on the crystal's structure and ground state.", "The gap in r²SCAN is typically 20 to 30% too narrow, by our tests."], "caution": "Some of these results are doubtful; see the notes after them.", "structure": {"cell": {"a": 4.903, "c": 16.439}, "sites": [["Mg", "3a", 0, 0, 0], ["Sn", "3b", 0, 0, 0.5], ["C", "6c", 0, 0, 0.2607], ["O", "18f", 0.0484, 0.4358, 0.4074]], "relaxed_in": "r²SCAN", "starting_structure": "a calculated one, made by putting other elements into a structure from the Materials Project or the Crystallography Open Database and relaxing it with the learned potential PET-OMat"}, "values": {"refractive_index_at_long_wavelengths": 1.88, "electronic_permittivity": 3.55, "refractive_index_at_589_nm": 1.93, "refractive_index_at_589_nm_by_polarisation": {"across c": 2.01, "along c": 1.78}, "birefringence_at_long_wavelengths": 0.208, "birefringence_at_589_nm": 0.229, "abbe_number": 26, "onset_of_direct_absorption_at_1_per_μm_eV": 5.05, "onset_above_band_gap_eV": 0.12, "onset_of_direct_absorption_at_10_per_μm_eV": 5.05, "direct_absorption_at_589_nm_per_μm": 0, "efficiency_of_an_ideal_solar_cell_0.5_μm_thick_by_direct_absorption_percent": 0.0}, "ground_state": {"method": "r²SCAN", "program": "dft", "energy_above_hull_meV_per_atom": 101, "magnetic_order": "none"}, "notes_on_the_results": {"notes": ["Every transition is moved up by 0.81 eV, which makes the least direct gap 5.05 eV, as in HSE06. The band gap in HSE06 is 4.92 eV, and without phonons nothing is absorbed between the two.", "The transition across r²SCAN's least direct gap, at a point near k = (0.02, 0.45, 1.15), is allowed: its Kane energy 2|p|²/m is 1.96 eV, as a mean over polarisations (2.7 across c and 0.46 along c).", "Up to 12 eV, the mean ε₂, smoothed by 0.1 eV, has peaks of 5.7 at 5.2 eV, 3.5 at 6.7 eV and 4.9 at 8.5 eV.", "Spin–orbit coupling, which is left out, narrows the least direct gap by 0.06 eV, and may move the onsets by as much.", "The onsets share the error of HSE06's gap. In our tests on crystals other than halides to which it gave 4 to 6 eV, HSE06 missed 14 measured band gaps by 0.4 eV on average, nearly always too narrow, and 28 edges of absorption by as much, either way."]}, "run_times": {"this_property": ["HSE06 single point with band energies (10 atoms, 4×4×4 k-mesh, bands at 3 k-points): 13 s on 16 vCPUs (AMD EPYC).", "r²SCAN single point with independent-particle optics (10 atoms, 196 k-points, 61 bands, k·p interpolation between the k-points): 26 s on 4 vCPUs (AMD EPYC).", "r²SCAN single point with independent-particle optics (10 atoms, 196 k-points, 1 k-point for the optics, 17 empty bands): 9 s on 4 vCPUs (AMD EPYC).", "Together these used 5.8 vCPU-minutes."]}}